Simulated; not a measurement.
{"subject": "Diffusion of one Ru adatom on Ta(110) with Ru in a quarter of its top layer", "series": ["Adatoms on Ta(110) with Ru in a quarter of its top layer, in which the adatom changes", "Ru adatoms on Ta(110), with a solute in a quarter of its top layer, in which the solute changes"], "substrate": "The cell has Ru₄Ta₆₀ and one adatom, in 11.41 × 11.41 Å at 109°, and is 22.5 Å high. It was cut from the bcc crystal (a = 3.294 Å in r²SCAN+rVV10), with close-packed rows along x, and its lowest 32 atoms are held. The added element's arrangement is a chosen model, p(2×2), and wasn't compared with others, such as mixed, clustered or misfitted ones. The clean slab was relaxed in each semilocal method, also from one random shake, which found nothing lower by over 0.02 eV. No other reconstruction was tried, whatever the real face does.", "method": {"r²SCAN+rVV10": "Plane-wave PAW in the DFT code, with a cutoff of 450 eV (the middle of a smooth one), 3 × 3 k-points centred on Γ, Gaussian smearing of 0.15 eV extrapolated to zero, and a dipole correction. Sites and saddles were run without spin, unless a test of each found a lower magnetic state. Each site and saddle is converged to 0.03 eV/Å on DFT's own forces, and each saddle's DFT curvature along its path is negative or nearly zero, unless a doubt says otherwise. Forces had an SCF tolerance of 1e-6 eV an atom, which is looser than the default. Each energy had the default, and the program's search for lower electronic states.", "PBEsol": "Converged in the same way at its own lattice constant (-0.4%), with a cutoff of 420 eV. Its points began at r²SCAN+rVV10's, and it had no search of its own for other sites or paths.", "RPBE": "Converged in the same way at its own lattice constant (+1.4%), with a cutoff of 420 eV. Its points began at r²SCAN+rVV10's, and it had no search of its own for other sites or paths.", "search": "The learned potential PET-MAD-S v1.6.0, corrected to this case's 35 r²SCAN+rVV10 points, proposed the structures. From 13 unlike places it found 3 sites and traced 7 paths between sites, and 6 exchanges with one surface atom, of which DFT followed the lowest if it came within about 0.6 eV of the hops. Every energy here is DFT's, but which sites a saddle joins, and the stability of each point in other directions, rest on that corrected potential.", "left_out": "The energies have no zero-point or thermal part, and no spin–orbit coupling. The cell is neutral, and the surface has no defects but those named."}, "known_errors": ["No measurement on a strained, capped, alloyed or partly covered metal was compared. Against 87 measured barriers on flat faces, mostly of metals, r²SCAN+rVV10's median error is 26% (0.08 eV), more often too high than too low, which misses our mark of 20%. Between cases that share an adatom or a substrate and differ by over 0.1 eV, it has the right order in 169 of 186 pairs, with a mean error of 47% of the mean difference. The measurements have errors too, and those of different laboratories sometimes differ severalfold. On the 67 that all three have, the median errors are 25% in r²SCAN+rVV10, 26% in PBEsol and 19% in RPBE.", "Against 26 measured adsorption energies of metal atoms, nearly all on metals, r²SCAN+rVV10's median error is 26% (0.53 eV; always guessing the measured median gives 15%), and it binds too strongly in 21. That misses our mark of 10%.", "A harder search from other starts, begun on another potential, was made for 24 random cases of this sort. It changed none of 31 barriers by over 0.03 eV, and 2 more had a value in only one of the searches. Rearranged structures are only met by chance, and it met one over 0.1 eV below the usual search's lowest in 1 of those cases. In one its lowest site was 1.6 eV (20%) higher.", "In 15 random cases on flat metals, two more layers with a finer k-mesh and more vacuum changed barriers by a mean of 0.01 eV (2% of their mean size) and at most 0.03 eV, and adsorption energies by a mean of 0.04 eV (1% or less of their mean size) and at most 0.14 eV. In 1 case the larger cell gave no barrier. In one more the two cells' lowest sites were unlike structures, 2.8 eV apart.", "In 11 random cases on flat metals, a wider cell changed barriers by a mean of 0.01 eV (3% of their mean size) and at most 0.07 eV, and adsorption energies by a mean of 0.04 eV (1% of their mean size) and at most 0.11 eV. In one more the two cells' lowest sites were unlike structures, 1.1 eV apart."], "meanings": "An adsorption energy is from the clean slab and the free atom, and is negative where the atom binds. A barrier for hopping is the highest saddle on the lowest route that was found from the adatom's lowest site to a copy of it, less that site's energy. A structure counts as rearranged, and not as a site, if an atom of the slab has left its place, or if the adatom lies over 2 Å below where it would touch the slab from above (by covalent radii). In an exchange the adatom takes a surface atom's place, and that atom becomes the adatom. Its barrier also counts from the lowest site.", "energies_eV": {"barrier for hopping, in the easiest direction": {"r²SCAN+rVV10": 0.794, "PBEsol": 0.82, "RPBE": 0.745}, "barrier for exchange with a surface atom": {"r²SCAN+rVV10": 0.748, "PBEsol": 0.746, "RPBE": 0.796}, "adsorption energy": {"r²SCAN+rVV10": -6.321, "PBEsol": -7.213, "RPBE": -5.875}}, "agreement_between_methods": ["The barrier for hopping spans 0.075 eV among these 3 methods, or 10% of their mean size.", "The adsorption energy spans 1.338 eV among these 3 methods, or 21% of their mean size.", "Of the easiest hop and exchange, the easiest hop is lower in RPBE, while exchange is lower in r²SCAN+rVV10 and PBEsol.", "They agree on the sign of each energy that more than one of them gives."], "rates_per_second": {"about": "At 25, 100, 250 and 400 °C, for crossing one copy of that saddle from the site that its barrier counts from, by transition-state theory with no tunnelling or recrossing. Every method takes r²SCAN+rVV10's prefactors, which treat the adatom alone, on a held slab, as a quantum harmonic oscillator. The prefactors haven't been checked against measurements, and an error of 0.1 eV in a barrier changes a rate 49-fold at 25 °C and 5.6-fold at 400 °C.", "hopping, in the easiest direction": {"prefactor": "1.7e12, 1.7e12, 1.7e12, 1.7e12 (from vibrations of 1.7, 4.1 and 6.8 THz at the site, and 4.0 and 6.9 THz across the saddle)", "r²SCAN+rVV10": "6.6e-2, 3.3e1, 3.9e4, 2.0e6", "PBEsol": "2.4e-2, 1.5e1, 2.2e4, 1.3e6", "RPBE": "4.4e-1, 1.5e2, 1.2e5, 4.6e6", "fastest_over_slowest": "19, 10, 5.3, 3.6"}, "exchange with a surface atom": {"prefactor": "1.7e12, 1.7e12, 1.7e12, 1.7e12 (assumed to be that for hopping in the easiest direction, so these rates may be tenfold off or more)", "r²SCAN+rVV10": "4.0e-1, 1.4e2, 1.1e5, 4.4e6", "PBEsol": "4.3e-1, 1.5e2, 1.1e5, 4.5e6", "RPBE": "6.1e-2, 3.1e1, 3.7e4, 1.9e6", "fastest_over_slowest": "7, 4.7, 3, 2.4"}}, "routes_in_r²SCAN+rVV10": {"barrier for hopping, in the easiest direction": "Routes of this height span the whole plane. On the corrected potential one of them has 3 moves, of 2.7, 2.7 and 0.7 Å, and advances by (-1.9, 5.4) Å.", "barrier for exchange with a surface atom": "On the corrected potential the Ru atom that is pushed out ends 3.2 Å from where the adatom was."}, "sites_and_saddles_in_r²SCAN+rVV10": {"lowest site": {"place": "0.3 Å from a long bridge (the lattice's own site)", "nearest_neighbours_A": "2 Ta at 2.41, 1 Ta at 2.61", "height_over_the_clean_slab's_outermost_atom_A": 1.69, "most_displaced_atom_of_the_slab": "Ta, by 0.13 Å", "adatom's_Bader_charge_e": -0.87, "adatom's_Hirshfeld_moment_muB": 0.0, "change_in_the_work_function_eV": -0.21, "atoms_around_the_adatom_A": "Ru 0.00 0.00 0.00; Ta 1.18 1.22 -1.70; Ta -0.76 -1.52 -1.70; Ta -1.69 1.19 -1.60; Ru 2.16 -1.53 -1.79; Ta 0.20 -0.14 -3.97"}, "saddle of the hop": {"energy_over_the_lowest_site_eV": 0.794, "place": "a short bridge", "nearest_neighbours_A": "1 Ta at 2.33, 1 Ta at 2.35", "height_over_the_clean_slab's_outermost_atom_A": 1.79, "most_displaced_atom_of_the_slab": "Ru, by 0.12 Å", "adatom's_Bader_charge_e": -0.76, "adatom's_Hirshfeld_moment_muB": 0.0, "change_in_the_work_function_eV": -0.23, "adatom's_rough_share_of_the_motion_along_the_path": 0.91, "atoms_around_the_adatom_A": "Ru 0.00 0.00 0.00; Ta -1.45 -0.06 -1.83; Ta 1.54 -0.15 -1.77; Ta -0.43 -2.70 -1.71; Ru 0.42 2.61 -1.93; Ta -2.37 2.62 -1.76"}, "saddle of the exchange": {"energy_over_the_lowest_site_eV": 0.748, "nearest_neighbours_A": "1 Ta at 2.44, 1 Ta at 2.52, 1 Ru at 2.54, 1 Ta at 2.56, 1 Ta at 2.57", "height_over_the_clean_slab's_outermost_atom_A": 0.37, "most_displaced_atom_of_the_slab": "Ru, by 1.39 Å, with its neighbours 1 Ta at 2.44, 1 Ta at 2.52, 1 Ru at 2.54, 1 Ta at 2.56, 1 Ta at 2.57 Å", "adatom's_Bader_charge_e": -1.17, "adatom's_Hirshfeld_moment_muB": 0.0, "change_in_the_work_function_eV": 0.1, "adatom's_rough_share_of_the_motion_along_the_path": 0.42, "atoms_around_the_adatom_A": "Ru 0.00 0.00 0.00; Ta -1.40 -1.99 -0.23; Ta -0.27 -0.39 -2.47; Ru 1.47 2.07 0.01; Ta -2.41 0.82 -0.31; Ta 1.58 -2.00 -0.31; Ta -1.14 2.36 -2.48; Ta 2.61 -0.29 -2.48; Ta 1.74 2.46 -2.47; Ta -3.08 -0.40 -2.62; Ta 0.66 -3.05 -2.62; Ta -0.11 4.07 -0.31; Ta 3.88 1.24 -0.31"}, "other site 1": {"energy_over_the_lowest_site_eV": 0.031, "place": "a long bridge (the lattice's own site)", "nearest_neighbours_A": "1 Ta at 2.38, 1 Ru at 2.46, 2 Ta at 2.62", "height_over_the_clean_slab's_outermost_atom_A": 1.28, "most_displaced_atom_of_the_slab": "Ru, by 0.41 Å", "adatom's_Bader_charge_e": -0.9, "adatom's_Hirshfeld_moment_muB": 0.0, "change_in_the_work_function_eV": -0.18, "atoms_around_the_adatom_A": "Ru 0.00 0.00 0.00; Ta 1.16 1.63 -1.29; Ru -1.17 -1.65 -1.41; Ta -1.81 1.43 -1.23; Ta 1.95 -1.23 -1.23; Ta -0.01 -0.02 -3.36"}}, "clean_surface": {"work_function_eV": {"r²SCAN+rVV10": 4.68, "PBEsol": 4.62, "RPBE": 4.37}, "top_layer's_d_band_centre_from_the_Fermi_level_eV": {"r²SCAN+rVV10": {"Ru": -1.13, "Ta": 1.08}}}, "free_atom": {"moment_muB": {"r²SCAN+rVV10": 4.0, "PBEsol": 4.0, "RPBE": 4.0}}, "run_times": ["r²SCAN+rVV10 relaxation of a bulk metal in the DFT code (1 atoms): 12 s on 8 vCPUs (AMD EPYC).", "r²SCAN+rVV10 relaxation of a clean slab (64 atoms): 1,039 s on 16 vCPUs (AMD EPYC).", "search for sites and paths on the learned potential PET-MAD-S v1.6.0 (65 atoms): 428 s on 8 vCPUs (Intel Xeon).", "r²SCAN+rVV10 single points that steer the search in the DFT code, 9 runs (65 atoms): 79 to 1,204 s each on 16 vCPUs (AMD EPYC, AMD EPYC 9755, Intel Xeon).", "search for sites and paths on the learned potential PET-MAD-S v1.6.0, corrected to the DFT points so far, 4 runs (65 atoms): 284 to 920 s each on 8 vCPUs (AMD EPYC, Intel Xeon).", "r²SCAN+rVV10 points that settle a minimum, and its search for lower states, in the DFT code, 2 runs (65 atoms): 1,138 to 1,242 s each on 16 vCPUs (AMD EPYC).", "r²SCAN+rVV10 points that settle a saddle, and its search for lower states, in the DFT code, 3 runs (65 atoms): 1,762 to 6,764 s each on 16 vCPUs (AMD EPYC 9755, Intel Xeon).", "r²SCAN+rVV10 single point of a clean slab, with the search for lower states, in the DFT code (64 atoms): 1,387 s on 16 vCPUs (AMD EPYC).", "r²SCAN+rVV10 states of a free atom in the DFT code (1 atoms): 40 s on 8 vCPUs (AMD EPYC).", "r²SCAN+rVV10 single points for the adatom's vibrations in the DFT code, 2 runs (65 atoms): 314 to 751 s each on 16 vCPUs (AMD EPYC, Intel Xeon).", "PBEsol relaxation of a bulk metal in the DFT code (1 atoms): 8 s on 8 vCPUs (AMD EPYC).", "PBEsol relaxation of a clean slab, 2 runs (64 atoms): 42 to 626 s each on 16 vCPUs (AMD EPYC).", "PBEsol single point of a clean slab, with the search for lower states, in the DFT code (64 atoms): 708 s on 16 vCPUs (AMD EPYC).", "PBEsol states of a free atom in the DFT code (1 atoms): 14 s on 8 vCPUs (AMD EPYC).", "PBEsol points that settle a minimum, and its search for lower states, in the DFT code, 2 runs (65 atoms): 680 to 897 s each on 16 vCPUs (Intel Xeon).", "PBEsol points that settle a saddle, and its search for lower states, in the DFT code, 3 runs (65 atoms): 596 to 691 s each on 16 vCPUs (AMD EPYC).", "RPBE relaxation of a bulk metal in the DFT code (1 atoms): 9 s on 8 vCPUs (AMD EPYC).", "RPBE relaxation of a clean slab, 2 runs (64 atoms): 51 to 738 s each on 16 vCPUs (AMD EPYC).", "RPBE single point of a clean slab, with the search for lower states, in the DFT code (64 atoms): 703 s on 16 vCPUs (AMD EPYC).", "RPBE states of a free atom in the DFT code (1 atoms): 16 s on 8 vCPUs (AMD EPYC).", "RPBE points that settle a minimum, and its search for lower states, in the DFT code, 2 runs (65 atoms): 715 to 1,445 s each on 16 vCPUs (AMD EPYC, AMD EPYC 9755).", "RPBE points that settle a saddle, and its search for lower states, in the DFT code, 3 runs (65 atoms): 847 to 1,913 s each on 16 vCPUs (Intel Xeon, Intel Xeon 6975P-C)."]}